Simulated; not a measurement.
{"formula": "Bi2Ge3O9", "space_group": "P6_3/m", "property": "the elastic constants, and the bulk, shear and Young's moduli", "method": {"name": "small strains, starting from the crystal as relaxed in r²SCAN+D3", "program": "our DFT code", "run_in": "r²SCAN+D3", "as_run": ["Our DFT code strained the relaxed crystal, in r²SCAN+D3."], "in_general": "The cell is strained slightly along each independent direction, its atoms are relaxed, and the elastic constants are read from the stresses, in the ground state's own method and magnetic order. The moduli are Hill's means for a dense polycrystal at 0 K. They say how a perfect crystal gives at first, and nothing of when it yields or breaks. Our DFT code, VASP or ABINIT gives the forces and stresses, and our own scripts fit the constants to them. Outside our DFT code they also relax the atoms, and they correct VASP's stress for its cutoff."}, "notes": ["Our DFT code strained the relaxed crystal, in r²SCAN+D3."], "values": {"bulk_modulus_in_GPa": 55, "shear_modulus_in_GPa": 36, "Young's_modulus_in_GPa": 89}, "structure": {"cell": {"a": 6.966, "c": 9.83}, "sites": [["Bi", "4f", "1/3", "2/3", 0.0301], ["Ge", "6h", 0.2928, 0.076, 0.25], ["O", "6h", 0.0675, 0.7992, 0.25], ["O", "12i", 0.0787, 0.6502, 0.6019]], "relaxed_in": "r²SCAN+D3", "starting_structure": "a measured one from the Crystallography Open Database"}, "notes_on_the_results": {"notes": ["Elastic constants in GPa (atoms relaxed under strains of about 1%, x along a and y in the plane of a and b): C₁₁ = 117, C₁₂ = 20.4, C₁₃ = 35.4, C₃₃ = 84.5, C₄₄ = 31.3.", "A polycrystal, by Hill's mean: bulk modulus 55.5 GPa, shear modulus 36.3 GPa, Young's modulus 89.3 GPa, Poisson's ratio 0.23."]}, "run_times": {"this_calculation": ["Our DFT code, r²SCAN+D3 relaxation in a fixed cell for the elastic constants, 5 runs (28 atoms, 75 k-points): from 5 s (1 step) to 2.0 min (6 steps) on 16 vCPUs, summing to 3.1 min."]}}